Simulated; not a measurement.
{"formula": "HfCo", "space_group": "Immm", "property": "relaxed structure and formation energy", "method": {"name": "r²SCAN", "program": "our DFT code", "known_error": "On magnetic metals in our tests, it missed measured formation enthalpies by 0.08 eV per atom and volumes by 2% on average. Its competing phases and elements may have used any of our builds. Put on one zero, their energies agreed within 0.13 meV per atom in nine of ten, but about one magnetic run in fifty ended in another state."}, "notes": ["A learned potential took the relaxation's first steps, and DFT finished it. No distortion of lower symmetry was looked for, except any that an order of spins or orbitals brings, so the crystal may be unstable against one.", "The values with spin–orbit coupling rest on a further run, with no atom moved and the spins started along c. All the others leave it out. In our tests on six compounds, our DFT code and VASP differed by 0.01 eV per atom on average in the coupling's effect on the formation energy.", "The hull is built from a list of measured and predicted phases of these elements, in the same method. Most of those were relaxed by a learned potential and then loosely by DFT, which in a few left the potential's cell as it was.", "In our tests the cohesive energies of 22 transition metals missed by 0.4 eV per atom on average, and a compound carries its elements' errors in proportion.", "The states at the Fermi level are averaged over about 0.1 eV.", "A label such as Hf1 counts that element's sites, in the structure's order.", "The formation energy is relative to hcp Hf and ferromagnetic fcc Co (lower in r²SCAN than its usual form).", "r²SCAN puts the magnetic metals Cr, Fe and Co too low in energy beside many of their compounds, so one that has been made can seem unstable, most of all where that element is among its competing phases. In our tests, the formation energies of CoSb, Co₂P, Zr₂Co, HfCo₂, FeGe, FeSi and Cr₃Si lay about 0.1 to 0.2 eV per atom above measured ones, but those of Pt's alloys with Cr or Fe (CrPt₃, FePt, FePt₃ and Fe₃Pt) lay about as far below.", "r²SCAN can give a metal moments that are too large, or that the real one lacks, and can choose the wrong order."], "structure": {"cell": {"a": 3.157, "b": 4.212, "c": 14.205}, "sites": [["Hf", "2a", 0, 0, 0], ["Hf", "4j", 0.5, 0, 0.3262], ["Co", "2c", 0.5, 0.5, 0], ["Co", "4j", 0.5, 0, 0.143]], "relaxed_in": "r²SCAN", "before_relaxation": {"source": "a calculated one from the Alexandria database", "space_group": "Immm", "cell": {"a": 3.192, "b": 4.103, "c": 14.435}, "sites": [["Hf", "2a", 0, 0, 0], ["Hf", "4j", 0.5, 0, 0.3247], ["Co", "2c", 0.5, 0.5, 0], ["Co", "4j", 0.5, 0, 0.1416]]}}, "values": {"formation_energy_eV_per_atom": -0.303, "energy_above_hull_meV_per_atom": 109, "cohesive_energy_eV_per_atom": 5.85, "band_gap_eV": 0.0, "states_at_fermi_level_per_eV_per_atom": 0.52, "unenhanced_sommerfeld_coefficient_mJ_per_K2_per_mol_of_atoms": 1.24, "density_g_per_cm3": 12.52, "volume_Å3_per_atom": 15.74, "magnetic_order": "antiferromagnetic", "kind_of_order_is_decided_in_this_method": true, "net_moment_μB_per_formula_unit": 0.0, "formation_energy_with_spin_orbit_eV_per_atom": -0.314, "band_gap_with_spin_orbit_eV": 0.0, "states_at_fermi_level_with_spin_orbit_per_eV_per_atom": 0.53, "dimensions_of_bonding": 3, "is_polar": false, "nearest_neighbours_Å": {"Hf–Co": 2.57}, "neighbours": {"Hf1": "8 Co (4 at 2.57 and 4 at 2.63 Å) and 6 Hf (2 at 3.16 and 4 at 3.24 Å)", "Hf2": "7 Co (1 at 2.60, 4 at 2.67 and 2 at 2.93 Å) and 8 Hf (2 at 3.16, 2 at 3.24 and 4 at 3.41 Å)", "Co1": "8 Hf (4 at 2.63 and 4 at 2.93 Å) and 6 Co (4 at 2.93 and 2 at 3.16 Å)", "Co2": "7 Hf (2 at 2.57, 1 at 2.60 and 4 at 2.67 Å) and 2 Co at 2.93 Å"}, "lowest_mixture_of_other_formulas": [{"formula": "HfCo2", "space_group": "Fd-3m", "share_of_atoms": 0.5, "formation_energy_eV_per_atom": -0.276, "structure_is_from": "the Materials Project"}, {"formula": "Hf2Co", "space_group": "I4/mcm", "share_of_atoms": 0.5, "formation_energy_eV_per_atom": -0.205, "structure_is_by_analogy": true}], "energy_above_that_mixture_meV_per_atom": -63}, "measured": ["Measured on CoHf (Pm-3m): formation enthalpy -85.6 kJ/mol (298 K, direct synthesis calorimetry).", "Measured on HfCo (Pm-3m): formation enthalpy -95 kJ/mol (experimental value quoted from Guo and Kleppa).", "Measured on HfCo (Pm-3m): volume 15.84 Å³/atom (diffraction)."], "notes_on_the_results": {"notes": ["The crystal lies 109 meV per atom above another structure of this formula, a measured one (COD 1525530) in space group Pm-3m. That structure has a formation energy of −0.412 eV per atom and 15.9 Å³ per atom, and is listed with 2 atoms in its primitive cell. On its own mesh of k-points, that structure's gap is zero in r²SCAN."]}, "run_times": {"relaxation_and_ground_state": ["The learned potential PET-OMat, first guess at the structure, which DFT may not use (6 atoms): 17 s on 4 vCPUs (AMD EPYC).", "Our DFT code, r²SCAN single point, 9 runs (6 atoms): from 12 s (144 k-points, spin-polarised) to 2.4 min (960 k-points, spin-polarised) on 4 vCPUs (Intel Xeon), summing to 7.8 min.", "Our DFT code, r²SCAN single point, 9 runs (12 atoms, spin-polarised): from 13 s to 1.9 min (both of those: 256 k-points, light settings) on 16 vCPUs, summing to 8.1 min.", "Our DFT code, r²SCAN relaxation, 5 runs (spin-polarised): from 14 s (6 atoms, 392 k-points, 6 steps) to 1.9 min (12 atoms, 480 k-points, 4 steps) on 16 vCPUs, summing to 4.5 min.", "Our DFT code, r²SCAN single point with band energies (12 atoms, 480 k-points, bands at 234 k-points, spin-polarised): 2.5 min on 16 vCPUs (Intel Xeon).", "Our DFT code, r²SCAN single point with density of states (12 atoms, 120 k-points, 960-point k-mesh for the density of states, spin-polarised): 22 s on 16 vCPUs (Intel Xeon).", "Our DFT code, r²SCAN+SOC single point with density of states (12 atoms, 120 k-points, 960-point k-mesh for the density of states): 3.8 min on 16 vCPUs (Intel Xeon).", "Together these used 5.7 vCPU-hours."]}}